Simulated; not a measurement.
{"formula": "BaSrTi2O6", "space_group": "Fm-3m", "property": "the gap in a hybrid made for molecules, with unscreened exchange at long range", "method": {"name": "a long-range corrected hybrid, starting from the crystal as relaxed in r²SCAN", "program": "dft", "settings": {"hybrid": "LC-wPBE"}, "run_in": "LC-ωPBE", "as_run": ["The DFT code calculated the crystal as relaxed in r²SCAN, with no atom moved, in LC-ωPBE, which has no exact exchange at short range and 100% at long range, on PBE."], "in_general": "CAM-B3LYP (Yanai et al., 2004) and LC-ωPBE (Vydrov and Scuseria, 2006) lack a crystal's screening. Spin–orbit coupling and zero-point motion are left out. Allowing for those, in our tests CAM-B3LYP's gaps were 1 to 3 eV too wide in semiconductors and main-group oxides, and LC-ωPBE's 4 to 5, reaching 5 and 7 with partly filled d shells. CAM-B3LYP was within about 1 eV in alkali halides and alkaline-earth fluorides. The DFT code gives the levels and the moments. Our own scripts find the band edges, taking levels between the k-mesh's points from a like hybrid of shorter range.", "caveats": ["The real crystal has Ba and Sr at random. This is an ordered cubic model of it, in which they alternate."]}, "notes": ["The DFT code calculated the crystal as relaxed in r²SCAN, with no atom moved, in LC-ωPBE, which has no exact exchange at short range and 100% at long range, on PBE."], "structure": {"cell": {"a": 7.905}, "sites": [["Ba", "4a", 0, 0, 0], ["Sr", "4b", 0.5, 0.5, 0.5], ["Ti", "8c", 0.25, 0.25, 0.25], ["O", "24d", 0, 0.25, 0.25]], "relaxed_in": "r²SCAN", "starting_structure": "a guess, made by putting Sr on some of the Ba sites of a supercell of BaTiO3"}, "values": {"band_gap_by_LC-ωPBE_in_eV": 8.52}, "notes_on_the_results": {"notes": ["Band gap (LC-ωPBE): 8.52 eV, direct, at Γ. r²SCAN's own gap is 2.21 eV, and direct."]}, "run_times": {"this_calculation": ["LC-ωPBE single point (10 atoms, 4×4×4 k-mesh): 16 s on 16 vCPUs (AMD EPYC)."]}}